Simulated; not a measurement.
{"title": "GeH₂(g) → GeH₂*, at the two atoms of one dimer (bare Ge and bare Ge) on otherwise H-covered Ge(001)-2×1", "sort": "addition to dangling bonds", "process": "epitaxy on Ge from the vapour, or its doping, pretreatment or contamination", "equation": "GeH₂(g) → GeH₂*", "surface": "H-covered Ge(001)-2×1: rows of dimers, eight to a cell. Each dangling bond bears H, except at the reacting site. The site is the two atoms of one dimer (Ge and Ge), which are bare. What it costs to uncover a site isn't counted. In the equation, * marks a group on the surface.", "molecules": ["germylene"], "series": [{"series": "addition to dangling bonds, as the reaction changes (crystal: Ge; face: (001)-2×1; cover of the other sites: H; at the two atoms of one dimer (bare Ge and bare Ge))", "what_changes": "the reaction", "here": "GeH₂(g) → GeH₂*"}, {"series": "addition to dangling bonds, as the crystal changes (reaction: GeH₂(g) → GeH₂*; face: (001)-2×1; cover of the other sites: H; site: the two atoms of one dimer)", "what_changes": "the crystal", "here": "Ge, at the two atoms of one dimer (bare Ge and bare Ge)"}, {"series": "addition to dangling bonds, as the cover of the other sites changes (reaction: GeH₂(g) → GeH₂*; crystal: Ge; face: (001)-2×1; at the two atoms of one dimer (bare Ge and bare Ge))", "what_changes": "the cover of the other sites", "here": "H"}, {"series": "addition to dangling bonds, as the face changes (reaction: GeH₂(g) → GeH₂*; crystal: Ge; cover of the other sites: H)", "what_changes": "the face", "here": "(001)-2×1, at the two atoms of one dimer (bare Ge and bare Ge)"}], "method": {"slab": "The slab has 7 atomic layers, and was built at the bulk's r²SCAN+rVV10 lattice constants. Its lowest two layers are held, as is the underside's ending of H. The top's reconstruction and cover were chosen, and weren't tested against others. For this record DFT relaxed all but the 64 held atoms of the slab's 158 (Ge₁₁₂H₄₆), in a periodic cell of 16.00 by 16.00 Å at 90° (2.56 nm²) that is 27.5 Å high.", "dft": "Plane-wave PAW DFT in our DFT code, with a cutoff of 510 eV (around which the plane waves fade out), the single k-point (0.25, 0.25), Gaussian smearing of 0.02 eV and a dipole correction. Each gas is one molecule in a box, at the same cutoff. Structures were converged on r²SCAN+rVV10's own forces, to 0.03 eV/Å unless a doubt says otherwise, by our optimiser, in which a learned potential only chooses the next point. Each energy is then a single point with a search for lower electronic states, magnetic ones included. The values in HSE06-D3(BJ), rev-vdW-DF2 and RPBE are such single points on r²SCAN+rVV10's structures, and not those methods' own minima or saddles. RPBE has no dispersion term, so can put a state that dispersion binds, as it does a large adsorbed molecule, far too high.", "search": "Paths were searched with the potential PET-MAD (PET-MAD-S 1.6, learned from r²SCAN without spin), with D3(BJ) added. From 1 choice of reacting atoms it relaxed 97 poses with the bonds half made, tried to climb from 4 of them to saddles, and drove the bonds from 10 other starts, and found 10 paths, repeats included. One of the lowest paths was then tried in DFT. A lower path, or another reaction altogether, may exist. Any barrier between the gas and the path's start wasn't searched for in DFT.", "clusters": "A value “on a cluster” is the slab's in HSE06-D3(BJ), plus the named method's less HSE06-D3(BJ)'s on H14Ge10, which is cut from each structure around the reacting atoms, with H on its 12 cut bonds. A gas is its own cluster. Those runs are our DFT code's, all-electron and scalar-relativistic, with the functionals in x2c-TZVPPall with added diffuse functions, and with no counterpoise correction. Whatever the cluster leaves out, such as most of a molecule's binding by dispersion, stays the hybrid's. As a test of the cut, the change from r²SCAN+rVV10 to HSE06-D3(BJ) in the reaction energy differs by 0.00 eV between cluster and slab, or 0% of that value.", "zero_point_terms": "They are harmonic, from the vibrations of 9 atoms at and around the reacting bonds, with all the others held. Each is for r²SCAN+rVV10's own states, and needn't suit a method whose value is between others."}, "known_errors": ["This sort of step missed our check against measurements. Against the measured activation energy of acetylene's sticking on Si(001), with zero-point terms added and the lowest of our mechanisms, r²SCAN+rVV10 was 0.50 eV too low (311% of its size). On the same structures the error was 0.48 eV (302%) in HSE06-D3(BJ), 0.41 eV (255%) in rev-vdW-DF2, 0.01 eV (6%) in RPBE. An apparent activation energy of sticking is only a rough measure of the saddle's energy from the gas.", "In 94 random steps of this kind, a second search with two to four times the tries found a path more than 0.1 eV lower, or one with no barrier, in 6, where barriers averaged 1.0 eV. Six slower ones hadn't ended, and neither search can find a mechanism that wasn't among its routes.", "On our structures, mostly of non-metals, VASP's single points repeated 133 of r²SCAN+rVV10's barriers to 0.008 eV on average (1% of their mean size), and 159 reaction energies to 0.012 eV (1%). A finer k-mesh moved such values by under 0.01 eV on average (under 1%), and by 0.17 eV at most.", "Energies are electronic ones, extrapolated to no smearing, with no zero-point, thermal or entropy terms and no spin–orbit coupling. They hold for this slab and coverage, and the slab's size wasn't varied for this case."], "reacting_bonds": {"site_and_mechanism": "the Ge atom bridges the two sites", "bonds_to_form": ["Ge159–Ge11", "Ge159–Ge12"]}, "outcome": "No barrier was found along this path. DFT followed it downhill to the reacted state. It starts 0.32 eV below the reactants apart, with the gas's nearest atom 3.6 Å from one of the surface's.", "values": [{"quantity": "barrier from the path's start to its end", "definition": "No saddle was found, in r²SCAN+rVV10. The other methods didn't test that.", "eV": {"r²SCAN+rVV10": 0.0}}, {"quantity": "reaction energy", "definition": "The energy of the path's end less that of the reactants apart. It's negative where the step releases energy. The product is the minimum in which this path ends, and may not be the lowest.", "eV": {"r²SCAN+rVV10": -2.72, "HSE06-D3(BJ)": -2.67, "rev-vdW-DF2": -2.15, "RPBE": -1.77, "ωB97M-V on a cluster": -2.41}, "agreement": "The slab's 3 methods with dispersion agree on the sign, and span 0.57 eV, or 21% of r²SCAN+rVV10's value. RPBE, without dispersion, has the same sign as r²SCAN+rVV10.", "zero_point_term_to_add_eV": {"r²SCAN+rVV10": 0.13}}], "states": {"about": "All of these are r²SCAN+rVV10's, unless a key names another method. An atom's number is its place in the cell, and a bonded neighbour is any atom within about 1.3 times the sum of the covalent radii, which at a saddle can be a mere contact. Energies count from the surface before the step, with any arriving gas far away. Stiff vibrations are the harmonic ones above 1300 cm⁻¹, of the atoms around the reacting bonds alone. Bader's charges are left out where their basins were doubtful, and on a slab with covalent bonds between like atoms, where their signs can mislead. Löwdin's are on another scale, and are too positive by the electrons that their orbitals miss, as their mean shows. A slab's gap and edges are those of the whole thin slab at its k-points, surface states and underside included, so they aren't the material's own. Those points omit Γ, so they can overstate even the slab's gap, and serve only to compare states. Where a molecule has no bound empty level, its LUMO is a state of its box. The dipole is the whole cell's, and is positive where its positive end is on top.", "in_order": [{"state": "the surface before the step", "is": "a minimum", "bonded_neighbours_Å": {"Ge11": "Ge23 2.43, Ge27 2.44, Ge12 2.50", "Ge12": "Ge11 2.50, Ge28 2.52, Ge24 2.52"}, "loewdin_charges_e": {"Ge11": 0.21, "Ge12": -0.1, "mean of all atoms": 0.03}, "gap_eV": {"r²SCAN+rVV10": 1.12, "HSE06-D3(BJ)": 1.5}, "band_edges_from_the_vacuum_eV": {"r²SCAN+rVV10": {"highest_filled": -5.08, "lowest_empty": -3.97}, "HSE06-D3(BJ)": {"highest_filled": -5.24, "lowest_empty": -3.74}}, "dipole_e_Å": 0.15}, {"state": "the arriving gas", "is": "a molecule of GeH₂", "stiff_vibrations_per_cm": [1905, 1916], "bonded_neighbours_Å": {"Ge159": "H160 1.59, H161 1.59"}, "loewdin_charges_e": {"Ge159": 0.25, "mean of all atoms": 0.04}, "homo_lumo_gap_eV": {"r²SCAN+rVV10": 2.47, "HSE06-D3(BJ)": 3.18}}, {"state": "the path's start", "is": "no minimum, but the point from which DFT's free relaxation began, as the potential's search placed it", "energy_eV": -0.32, "lengths_Å": {"Ge159–Ge11": 4.34, "Ge159–Ge12": 3.92}}, {"state": "the path's end", "is": "a minimum", "energy_eV": -2.72, "lengths_Å": {"Ge159–Ge11": 2.43, "Ge159–Ge12": 2.43}, "stiff_vibrations_per_cm": [2082, 2119], "bonded_neighbours_Å": {"Ge11": "Ge159 2.43, Ge27 2.43, Ge23 2.43, Ge12 2.56", "Ge12": "Ge159 2.43, Ge28 2.43, Ge24 2.43, Ge11 2.56", "Ge159": "H160 1.53, H161 1.53, Ge12 2.43, Ge11 2.43"}, "loewdin_charges_e": {"Ge11": -0.04, "Ge12": -0.04, "Ge159": 0.23, "mean of all atoms": 0.03}, "gap_eV": {"r²SCAN+rVV10": 1.7, "HSE06-D3(BJ)": 2.08}, "dipole_e_Å": 0.25}]}, "structures": {"about": "Positions in Å of the reacting groups and the atoms that hold them, with the vacuum along +z. The slab is periodic in its plane, so two bonded atoms may be printed a cell apart. The minima and saddles are r²SCAN+rVV10's.", "the path's start": "Ge11 9.03 8.00 15.01; Ge12 11.41 7.99 15.80; Ge23 8.08 5.96 14.09; Ge24 11.88 6.09 14.18; Ge27 8.08 10.04 14.09; Ge28 11.88 9.90 14.19; Ge159 9.64 7.89 19.30; H160 9.41 6.32 19.27; H161 10.84 7.73 20.32", "the path's end": "Ge11 8.72 8.00 15.26; Ge12 11.28 8.00 15.26; Ge23 8.11 5.96 14.08; Ge24 11.89 5.96 14.08; Ge27 8.11 10.04 14.07; Ge28 11.89 10.04 14.07; Ge159 10.00 8.04 17.32; H160 10.01 6.79 18.20; H161 10.00 9.32 18.14"}, "run_times": ["relaxations with the learned potential PET-MAD and D3(BJ) (158 atoms): 27 s on 8 vCPUs (Intel Xeon).", "search for the step's paths with the learned potential PET-MAD and D3(BJ) (161 atoms): 1,625 s on 16 vCPUs (Intel Xeon).", "r²SCAN+rVV10 relaxation in our DFT code, with the learned potential PET-MAD choosing the steps (158 atoms): 108 s on 16 vCPUs (AMD EPYC).", "r²SCAN+rVV10 single point in our DFT code, with a search for lower electronic states, 3 runs (158 to 161 atoms): 316 to 921 s each on 16 vCPUs (AMD EPYC, Intel Xeon).", "r²SCAN+rVV10 relaxation of a molecule in our DFT code, with the learned potential PET-MAD choosing the steps (3 atoms): 18 s on 8 vCPUs (AMD EPYC).", "r²SCAN+rVV10 single point of a molecule in our DFT code, with a search for lower electronic states (3 atoms): 21 s on 8 vCPUs (AMD EPYC).", "r²SCAN+rVV10 search for saddles and their ends in our DFT code, with the learned potential PET-MAD choosing the steps (161 atoms): 806 s on 16 vCPUs (Intel Xeon).", "rev-vdW-DF2 single point of a molecule in our DFT code, with a search for lower electronic states (3 atoms): 18 s on 8 vCPUs (AMD EPYC).", "RPBE single point of a molecule in our DFT code, with a search for lower electronic states (3 atoms): 14 s on 8 vCPUs (AMD EPYC).", "HSE06-D3(BJ) single point of a molecule in our DFT code, with a search for lower electronic states (3 atoms): 18 s on 8 vCPUs (AMD EPYC).", "rev-vdW-DF2 single point in our DFT code, with a search for lower electronic states, 2 runs (158 to 161 atoms): 143 to 182 s each on 16 vCPUs (AMD EPYC).", "RPBE single point in our DFT code, with a search for lower electronic states, 2 runs (158 to 161 atoms): 138 to 203 s each on 16 vCPUs (AMD EPYC).", "HSE06-D3(BJ) single point in our DFT code, with a search for lower electronic states (158 atoms): 40 s on one H200.", "HSE06-D3(BJ) single point in our DFT code, with a search for lower electronic states (161 atoms): 43 s on one H100.", "r²SCAN+rVV10 force constants by finite differences in our DFT code, 2 runs (158 to 161 atoms): 803 to 3,676 s each on 16 vCPUs (AMD EPYC).", "r²SCAN+rVV10 force constants by finite differences in our DFT code (3 atoms): 59 s on 8 vCPUs (Intel Xeon).", "single points of a molecule or a capped cluster in HSE06-D3(BJ), ωB97M-V, r²SCAN+rVV10, in a triple-zeta basis, in our DFT code, 2 runs (3 to 21 atoms): 6 to 26 s each on 8 vCPUs (AMD EPYC, Intel Xeon).", "single points of a molecule or a capped cluster in HSE06-D3(BJ), ωB97M-V, r²SCAN+rVV10, in a triple-zeta basis, in our DFT code (24 atoms): 41 s on 16 vCPUs (AMD EPYC)."]}